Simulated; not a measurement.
{"formula": "BaSbO2Cl", "space_group": "Cmcm", "property": "lattice thermal conductivity", "of": {"temperature_K": 300}, "method": {"name": "the phonons' Boltzmann equation with three-phonon, four-phonon and isotope scattering, and wave-like tunnelling between branches, on forces from r²SCAN", "program": "The DFT code, phono3py 4.13 and FourPhonon 1.3, with our own scripts for the force constants", "known_error": "In our test of r²SCAN near 300 K on 44 crystals that are bonded in three dimensions, it lay typically 13% above single crystals' measured values and 50% above polycrystals', and one in ten was off by a factor of 2."}, "notes": ["The conductivity is a mean over directions, for the perfect lattice as it is at 0 K, whether or not that survives to this temperature.", "The force constants were fitted to the forces in 128 randomly displaced supercells, with Born charges found by perturbation theory with r²SCAN.", "The strongest bonds set the cubic forces' share, which says little of a loosely held atom.", "The carriers' medians are weighted by the heat that each mode carries, and that of the free path needn't be the product of the other two. These medians follow whichever modes still carry the heat, so more scattering can raise them.", "The carriers' speed along a direction is only its part that way, and the figures that name no direction are of the mean.", "Branches are counted from the lowest at each wavevector.", "The phonons' mesh has 990 wavevectors, and a listed mode's share of the heat is that of all its equivalent wavevectors together. The modes nearest Γ also stand for the longer waves that the mesh misses, so their shares, and those of the lowest frequencies, depend on the mesh.", "Tunnelling between branches is in the conductivity, and is left out of the shares of the heat and of the medians.", "Wavevectors q are in the reciprocal axes of the conventional cell. After ≡ comes the shortest equivalent one.", "The values leave out spin–orbit coupling.", "The remaining notes are on the crystal's structure and ground state.", "The gap in r²SCAN is typically 20 to 30% too narrow, by our tests."], "structure": {"cell": {"a": 5.88, "b": 12.924, "c": 5.544}, "sites": [["Ba", "4c", 0, 0.1278, 0.25], ["Sb", "4c", 0, 0.4311, 0.25], ["O", "8e", 0.2837, 0, 0], ["Cl", "4c", 0, 0.7518, 0.25]], "relaxed_in": "r²SCAN", "starting_structure": "a measured one from the Crystallography Open Database"}, "values": {"conductivity_W_per_m_K": 4.1, "conductivity_by_axis_W_per_m_K": {"a": 3.0, "b": 1.8, "c": 7.3}, "isotopically_pure_conductivity_W_per_m_K": 4.1, "conductivity_in_100_nm_grains_W_per_m_K": 3.1, "conductivity_by_axis_within_one_100_nm_grain_W_per_m_K": {"a": 2.3, "b": 1.1, "c": 5.9}, "frequency_below_which_heat_is_carried_in_100_nm_grains_cm-1": {"50%": 65, "90%": 366}, "percent_of_heat_by_the_lowest_three_branches_in_100_nm_grains": 55, "lattice_thermal_diffusivity_mm2_per_s": 2.4, "isochoric_heat_capacity_MJ_per_m3_K": 1.71, "heat_carriers": {"median_free_path_nm": 18, "median_speed_km_per_s": 2.2, "median_lifetime_ps": 9.9, "percent_of_heat_capacity_that_carries_half_the_heat": 2.8}, "heat_carriers_along_the_best_direction": {"median_speed_km_per_s": 2.3, "median_lifetime_ps": 8.7, "percent_of_heat_capacity_that_carries_half_the_heat": 3.0}, "heat_carriers_along_the_worst_direction": {"median_speed_km_per_s": 1.7, "median_lifetime_ps": 30, "percent_of_heat_capacity_that_carries_half_the_heat": 0.17}, "frequency_below_which_heat_is_carried_cm-1": {"50%": 56, "90%": 329}, "percent_of_heat_by_frequency_cm-1": {"0 to 50": 43, "50 to 100": 31, "100 to 150": 4, "150 to 200": 2, "200 to 250": 5, "250 to 300": 3, "300 to 350": 2, "350 to 400": 4, "over 400": 5}, "percent_of_heat_by_branch": {"1": 19, "2": 23, "3": 23, "4": 4, "5": 3, "6": 2, "7 to 30": 26}, "modes_that_carry_the_most_heat": [{"branch": 3, "at": "q = (0, 0, 1/11)", "equivalent_wavevectors": 2, "frequency_cm-1": 30, "speed_km_per_s": 5.3, "lifetime_ps": 37, "percent_of_heat": 1.9}, {"branch": 3, "at": "q = (0, 1/5, 1/11)", "equivalent_wavevectors": 4, "frequency_cm-1": 34, "speed_km_per_s": 4.9, "lifetime_ps": 25, "percent_of_heat": 1.8}, {"branch": 3, "at": "q = (0, 1/5, 0)", "equivalent_wavevectors": 2, "frequency_cm-1": 16, "speed_km_per_s": 3.0, "lifetime_ps": 120, "percent_of_heat": 1.8}, {"branch": 2, "at": "q = (0, 1/5, 0)", "equivalent_wavevectors": 2, "frequency_cm-1": 13, "speed_km_per_s": 2.5, "lifetime_ps": 160, "percent_of_heat": 1.6}, {"branch": 3, "at": "q = (1/9, 0, 1/11)", "equivalent_wavevectors": 4, "frequency_cm-1": 34, "speed_km_per_s": 4.3, "lifetime_ps": 21, "percent_of_heat": 1.4}, {"branch": 2, "at": "q = (1/9, 1/5, 1/11)", "equivalent_wavevectors": 8, "frequency_cm-1": 28, "speed_km_per_s": 2.8, "lifetime_ps": 30, "percent_of_heat": 1.4}, {"branch": 3, "at": "q = (1/9, 0, 0)", "equivalent_wavevectors": 2, "frequency_cm-1": 27, "speed_km_per_s": 4.2, "lifetime_ps": 34, "percent_of_heat": 1.3}, {"branch": 3, "at": "q = (1/9, 1/5, 1/11)", "equivalent_wavevectors": 8, "frequency_cm-1": 38, "speed_km_per_s": 4.0, "lifetime_ps": 14, "percent_of_heat": 1.3}], "heat_capacity_weighted_anharmonic_linewidth_percent_of_frequency": 2.4, "cubic_forces_at_classical_thermal_displacements_percent_of_harmonic": 16, "four_phonon_percent_of_heat_carrying_phonons_scattering": 7, "tunnelling_percent_of_conductivity": 4}, "ground_state": {"method": "r²SCAN", "program": "dft", "energy_above_hull_meV_per_atom": 0, "magnetic_order": "none"}, "notes_on_the_results": {"notes": ["The conductivity would be 9% higher without four-phonon scattering, and 2% lower in the relaxation-time approximation.", "Our own correction for the longest sound waves, which phono3py's mesh samples poorly, gives 8% of the conductivity.", "The grains' walls are taken to scatter every phonon. The conductivity in grains includes 0.15 W/(m K) of tunnelling, which was calculated again with the walls' scattering added to the modes' widths. The values by axis within one grain include tunnelling.", "Tunnelling isn't calculated again for the mean values without four-phonon scattering and with one isotope of each element, but is held at 0.14 W/(m K).", "By the fitted force constants, the lowest optical mode at Γ is 85 cm⁻¹, moving the atoms mostly along a, with 78% of its kinetic energy on Ba; and the lowest mode of the waves that double the cell, at the zone-boundary point q = (1, 0, 0) ≡ (0, 1, 0), is 39 cm⁻¹, moving the atoms mostly along a, with 46% of its kinetic energy on Ba, 43% on Sb and 11% on O. Under 40 cm⁻¹ the fit can be off by tens of cm⁻¹, and can hide a weak instability. A mode can be low because its atoms are heavy, so these shares needn't show which atom is held most loosely.", "A separate calculation of its harmonic spectrum, by frozen waves, found no imaginary mode at its own wavevectors."]}, "run_times": {"this_property": ["Drawing of randomly displaced supercells: 2 s on 4 vCPUs (AMD EPYC).", "r²SCAN single point, 112 runs: from 10 s (30 atoms, 4 k-points) to 35 s (50 atoms, 4 k-points) on 4 vCPUs (AMD EPYC), summing to 35 min.", "r²SCAN single point, 20 runs: from 8 s (50 atoms, 6 k-points) to 15 s (50 atoms, 2×2×2 k-mesh) on 16 vCPUs (AMD EPYC), summing to 3.1 min.", "r²SCAN DFPT permittivity and Born charges with their ground state (10 atoms, 48 k-points, further k-points of its own for the field's response): 14 s on 16 vCPUs (AMD EPYC).", "phono3py and FourPhonon, phonon Boltzmann transport with three-phonon scattering and randomly sampled four-phonon processes, after a fit of force constants to given forces (10 atoms, 990 three-phonon q-points): 4.7 min on 16 vCPUs (AMD EPYC).", "Together these used 4.5 vCPU-hours."]}}